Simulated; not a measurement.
{"formula": "Cu2OF2", "space_group": "Fddd", "property": "magnetic ground state among collinear orders", "method": {"name": "r²SCAN", "program": "dft", "known_error": "On insulators without a U in our tests, it told rightly whether a magnet has a net moment or is an antiferromagnet in 124 of 135, missed measured ordered moments by 0.4 μB on average, and gave an order to 9 of 22 that really have none. Its competing phases and elements may have used any of our builds. Put on one zero, their energies agreed within 0.13 meV per atom in nine of ten, but about one magnetic run in fifty ended in another state."}, "notes": ["The moments are spins alone, and a site's is that within a sphere whose radius is about 0.4 of its atom's shortest bond."], "caution": "Some of these results are doubtful; see the notes after them.", "structure": {"origin_choice": 2, "cell": {"a": 6.061, "b": 9.512, "c": 10.118}, "sites": [["Cu", "16c", 0, 0, 0], ["O", "8a", 0.125, 0.125, 0.125], ["F", "16g", 0.125, 0.125, 0.3802]], "relaxed_in": "r²SCAN", "starting_structure": "a calculated one from the Materials Project"}, "values": {"magnetic_order": "antiferromagnetic", "kind_of_order_is_decided_in_this_method": true, "net_moment_μB_per_formula_unit": 0.0, "site_moments_μB": {"Cu": [0.67, -0.67], "F": [0.13, -0.13, 0.0]}, "list_of_orders": [{"order": "the ground state's order (spins opposed in half of the Cu–Cu pairs at 2.82 Å and 3/4 at 3.22 Å)", "energy_meV_per_magnetic_atom": -6.5}, {"order": "spins opposed in half of the Cu–Cu pairs at 2.82 Å and 1/4 at 3.22 Å", "energy_meV_per_magnetic_atom": -5.2}, {"order": "spins opposed in none of the Cu–Cu pairs at 2.82 Å and half at 3.22 Å", "energy_meV_per_magnetic_atom": -1.8}, {"order": "spins opposed in none of the Cu–Cu pairs at 2.82 Å and all at 3.22 Å", "energy_meV_per_magnetic_atom": -0.7}, {"order": "parallel spins", "energy_meV_per_magnetic_atom": 0}, {"order": "spins opposed in all of the Cu–Cu pairs at 2.82 Å and half at 3.22 Å", "energy_meV_per_magnetic_atom": 2.4}]}, "ground_state": {"method": "r²SCAN", "program": "dft", "energy_above_hull_meV_per_atom": 70}, "notes_on_the_results": {"notes": ["By their coarse meshes of k-points, the list's energies can be several meV off.", "The crystal's relaxation began in space group I4_1/amd with 10 atoms in the primitive cell, and didn't keep that symmetry.", "The crystal lies 70 meV per atom above another structure of this formula, one from our own calculations in space group C2/c.", "Spins are parallel out to 2.81 Å, and opposed in all of the Cu–Cu pairs at 2.83 Å and in half at 2.95 Å. The spins form (102) layers 1.0 Å apart, two up and two down. In the usual tetragonal axes of the undistorted crystal, they are (114) layers.", "This is the lowest state found from nine collinear starts. The list's distances and energies, per Cu, are from rougher runs with fewer k-points, on the structure to which parallel spins first relaxed. With the two compared states relaxed and with the full k-points, this state lies 18.5 meV per Cu below parallel spins. The list leaves out further states, from +0.1 up.", "This order ends lower than in the list, after a relaxation that strains the crystal by up to 27.4%.", "Parallel spins gain 17.3 meV per Cu by a distortion that changes the crystal's symmetry, to which an opposed order led, and the comparison allows for that.", "Without a U, the gap in r²SCAN of a compound with moments on an open d shell can be several times too narrow."]}}